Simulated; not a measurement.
{"formula": "CsKCa2As2", "space_group": "P4mm", "property": "relaxed structure and formation energy", "method": {"name": "r²SCAN+rVV10", "program": "dft"}, "notes": ["A learned potential took the relaxation's first steps, and DFT finished it. No distortion of lower symmetry was looked for, except any that an order of spins or orbitals brings, so the crystal may be unstable against one.", "The hull is built from a list of measured and predicted phases of these elements, in the same method. Most of those were relaxed by a learned potential and then loosely by DFT, which in a few left the potential's cell as it was.", "A label such as As1 counts that element's sites, in the structure's order.", "The formation energy is relative to bcc Cs, bcc K, fcc Ca and grey As.", "Our list of phases has no other structure of this formula, so none was compared.", "The gap in r²SCAN+rVV10 is typically 20 to 30% too narrow, by our tests."], "values": {"formation_energy_eV_per_atom": -1.045, "energy_above_hull_meV_per_atom": 13, "cohesive_energy_eV_per_atom": 3.09, "band_gap_eV": 1.69, "gap_is_direct": false, "least_direct_gap_eV": 1.97, "density_g_per_cm3": 3.2, "volume_Å3_per_atom": 34.73, "magnetic_order": "none", "dimensions_of_bonding": 3, "is_polar": true, "nearest_neighbours_Å": {"Ca–As": 2.94, "K–As": 3.51, "Cs–As": 3.52}, "neighbours": {"Cs": "5 As (1 at 3.52 and 4 at 3.92 Å) and 4 Ca at 3.93 Å [1 more As at 4.43 Å]", "K": "5 As (1 at 3.51 and 4 at 3.92 Å) and 4 Ca at 3.91 Å [1 more As at 4.45 Å]", "Ca": "4 As (2 at 2.94 and 2 at 2.96 Å) [CaAs₄ tetrahedron, angles 104 to 121°]", "As1": "4 Ca at 2.94 Å, 1 Cs at 3.52 Å and 4 K at 3.92 Å [distorted AsCa₄Cs square pyramid]", "As2": "4 Ca at 2.96 Å, 1 K at 3.51 Å and 4 Cs at 3.92 Å"}, "shortest_distances_of_other_pairs_Å": {"Ca–Ca": 3.62}, "lowest_mixture_of_other_formulas": [{"formula": "CsCaAs", "space_group": "P4/nmm", "share_of_atoms": 0.5, "formation_energy_eV_per_atom": -1.081, "structure_is_by_analogy": true}, {"formula": "KCaAs", "space_group": "P4/nmm", "share_of_atoms": 0.5, "formation_energy_eV_per_atom": -1.036, "structure_is_by_analogy": true}], "energy_above_that_mixture_meV_per_atom": 13}, "structure": {"cell": {"a": 5.12, "c": 7.951}, "sites": [["Cs", "1a", 0, 0, 0], ["K", "1b", 0.5, 0.5, 0.2531], ["Ca", "2c", 0.5, 0, 0.6253], ["As", "1a", 0, 0, 0.4423], ["As", "1b", 0.5, 0.5, 0.8122]], "relaxed_in": "r²SCAN+rVV10", "before_relaxation": {"source": "a calculated one from the Open Quantum Materials Database", "space_group": "P4mm", "cell": {"a": 5.175, "c": 8.041}, "sites": [["Cs", "1a", 0, 0, 0], ["K", "1b", 0.5, 0.5, 0.2535], ["Ca", "2c", 0.5, 0, 0.6256], ["As", "1a", 0, 0, 0.443], ["As", "1b", 0.5, 0.5, 0.8112]]}}, "notes_on_the_results": {"notes": ["Through its 4 As, Ca shares edges with 4 Ca, and corners with 4 Ca (Ca–As–Ca 120 to 121°). That count leaves out Cs and K.", "No moments survive from a start with parallel spins.", "The band gap is indirect, from M to Γ. The least direct gap lies at M."], "on_the_method": {"known_error": "On compounds with a large volume per atom in our tests, it missed measured formation enthalpies by 0.06 eV per atom and volumes by 1.7% on average. Its competing phases and elements may have used any of our builds. Put on one zero, their energies agreed within 0.13 meV per atom in nine of ten, but about one magnetic run in fifty ended in another state."}}, "run_times": {"relaxation_and_ground_state": ["The learned potential PET-MAD, first guess at the structure, which DFT may not use (6 atoms): 21 s on 4 vCPUs (AMD EPYC).", "r²SCAN+rVV10 single point, 2 runs (6 atoms): 11 s (192 k-points) and 12 s (75 k-points, spin-polarised) on 4 vCPUs (Intel Xeon).", "r²SCAN+rVV10 relaxation (6 atoms, 75 k-points, 6 steps): 16 s on 4 vCPUs (Intel Xeon).", "r²SCAN+rVV10 single point with band energies, 2 runs (6 atoms, 75 k-points): 8 s (bands at 6 k-points) and 12 s (bands at 39 k-points) on 4 vCPUs (Intel Xeon).", "Together these used 5.3 vCPU-minutes."]}}